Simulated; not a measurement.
{"material": "amorphous SiO₂/largely crystalline HfO₂ with an oxide layer of 50% Mg and 50% Sc, at 10.9×10¹⁴ cations/cm²", "family": "thinner and thicker dipole layers between amorphous silica and largely crystalline hafnia", "design": {"dopant": "Sc", "codopant": "Mg", "share": 50, "cations": 12}, "added_cations_1e14_per_cm2": {"Mg": 5.44, "Sc": 5.44}, "method": "Learned potentials made this structure. NEP89 quenched the two films, and PET-MAD relaxed them, and then, with every mass set to 25 u, melted the middle of the stack at 5000 K, held it at 3200 K for 4.5 ps, cooled it to 1400 K in 9 ps and then to 100 K, and relaxed it. r²SCAN at 500 eV (PAW, Γ point, dipole correction) then relaxed it for up to 12 steps, towards 0.12 eV/Å. Atoms tagged 0 stayed where the potentials put them, and those tagged 2 moved as one body. The undoped stacks' and crystalline oxides' values were calculated beforehand in the DFT code, with the same PAW files. A threshold shift is the vacuum step of a blank, which is the same stack with a layer of HfO₂, less this stack's. The blank's layer has as many cations as this one. What HSE06 adds to the blank is taken from a blank with eight. No cell was tested for whether bonds still join the silica to the hafnia.", "check_against_measurements": "At this dose the method failed its check. With La, Al and Y, mean shifts from the blank were 0.37 V off, where predicting no shift gives 0.29, though the three came out in the measured order. From the stack with no layer, which wasn't the check's zero, they were 0.20 V off. The measured values were interpolated or scaled from other doses, and the other elements and quantities are unchecked at this one. Measured with Mg alone, in other stacks: −0.2 V (Ritzenthaler et al., ICICDT 2015) and −0.5 V (Sato et al., VLSI Symposium 2008), both at unknown doses. Measured with Sc alone, in other stacks: −0.05 V for a whole film of its oxide, with fixed charge taken out (Adachi et al., ECS Transactions 11(4), 157, 2007).", "limits": "There is no silicon channel, gate metal or fixed charge, and the layer was put at the interface by hand. The potentials have no explicit long-range electrostatics. PET-MAD's energies favour large dipoles more than r²SCAN's do, so it probably exaggerates differences between layers. The slab's free faces can set its gap. The melt's height is fixed by an assumed volume for each oxide, which the added thickness mostly repeats.", "note": "This is one small glass. Its step scatters from glass to glass by 0.6 to 1.2 V, depending on the layer, so only the mean of many is a prediction. A state's shares are as the DFT code divides it among the atoms, and another division would give other shares.", "zero_of_the_shifts": "The blank only adds HfO₂ to HfO₂, which should shift nothing, yet its vacuum step lies 0.41 ± 0.05 V from that of the stack with no layer, for an unknown cause. So the zero of these shifts is unsure by about that much, and those from the blank were mostly more negative than the measured ones.", "threshold_shift_of_all_cells_V": {"mean": -0.558, "standard_error": 0.078, "cells": 127, "mean_from_the_stack_with_no_layer": -0.146}, "r2SCAN": {"vacuum_step_hafnia_less_silica_eV": -1.263, "slab_gap_eV": 3.976, "highest_filled_state_shares": {"O": 0.94, "Si": 0.01, "Hf": 0.02, "Sc": 0.01, "Mg": 0.02}, "lowest_empty_state_shares": {"O": 0.4, "Si": 0.0, "Hf": 0.6, "Sc": 0.0, "Mg": 0.0}, "threshold_shift_V": -0.515, "largest_force_left_eV_per_angstrom": 0.113, "dopants": {"Mg": {"effective_coordination_number": 4.43, "oxygen_bond_angstrom": 2.003, "share_of_its_oxygens_on_Si": 0.55, "share_of_its_oxygens_on_Hf": 0.5}, "Sc": {"effective_coordination_number": 5.2, "oxygen_bond_angstrom": 2.069, "share_of_its_oxygens_on_Si": 0.45, "share_of_its_oxygens_on_Hf": 0.55}}, "Si_O_Si_bridges": 39, "oxygens_on_one_Si": 18, "O_O_bonds": 0}, "structure_from_the_learned_potentials": {"cell_angstrom": [10.5, 10.5, 29.0], "elements": "O O O Si O O Si Si O O O O O O Si O O Si Si O O O Si O O Si Si Si Si O O O Si Si O O O O O O O O O Si O Si O O O O O O Si Si Si O Si O Si O Si O O Si O Si Si O O O O O O O Hf O O O Hf O O O Hf O O O O Hf Hf Hf O Hf Hf Hf O Hf Hf O Hf O Hf Hf O O O Hf Hf O O O O O Hf O O O Hf O O O Hf Hf O Hf O Hf Hf O O O O O O O O O Hf O O O O O O O Sc O O Sc O Sc Sc O O O O Mg Mg Mg Sc Mg O O O O O Mg O Mg O Sc O", "tags": "001010111011001110000110000011110101011110001100110011000111111100001100212122211211121222112121112111212212211112122212222121111112221122221212111111111111111111111111111", "positions_angstrom": [[1.993, 1.491, 8.946], [4.124, 2.274, 7.549], [3.903, 10.134, 13.706], [9.264, 4.665, 6.024], [8.844, 8.893, 10.129], [5.684, 2.677, 5.517], [4.576, 9.866, 9.621], [5.762, 4.983, 10.636], [8.164, 0.877, 10.387], [8.797, 4.752, 7.579], [0.055, 10.172, 11.821], [6.627, 1.726, 12.385], [2.145, 7.383, 8.009], [10.11, 0.345, 8.701], [1.424, 7.334, 14.009], [7.365, 9.761, 12.493], [3.516, 3.097, 9.961], [0.971, 0.713, 7.938], [4.201, 2.12, 5.943], [4.209, 0.537, 5.581], [8.827, 8.846, 6.034], [7.504, 7.24, 13.468], [8.711, 10.272, 9.315], [0.707, 1.694, 6.655], [6.186, 9.282, 6.013], [2.077, 8.446, 6.776], [9.853, 7.606, 6.344], [4.667, 9.713, 6.401], [5.768, 2.9, 13.103], [4.553, 8.234, 9.774], [9.696, 4.887, 11.91], [6.564, 4.458, 9.332], [0.854, 7.152, 8.973], [10.303, 4.418, 10.477], [7.365, 2.613, 7.648], [4.315, 7.823, 12.329], [4.688, 10.034, 7.99], [3.323, 10.462, 10.505], [6.596, 3.386, 14.443], [0.985, 8.256, 10.149], [4.27, 2.184, 13.271], [10.065, 7.369, 7.97], [2.804, 2.816, 5.37], [7.881, 3.848, 8.566], [1.928, 0.973, 12.965], [7.009, 0.482, 11.47], [1.689, 9.894, 7.381], [1.978, 3.761, 7.647], [2.383, 4.924, 15.984], [1.911, 3.44, 14.002], [3.549, 8.567, 6.1], [7.71, 10.076, 8.037], [3.29, 1.074, 14.029], [2.767, 4.759, 14.384], [2.926, 2.761, 8.516], [8.186, 3.61, 5.351], [1.425, 3.113, 6.261], [6.349, 6.567, 10.948], [0.187, 8.565, 11.534], [0.554, 5.665, 9.66], [4.733, 7.153, 10.949], [5.833, 4.06, 11.932], [5.857, 10.412, 10.445], [0.256, 0.493, 13.252], [9.304, 6.249, 5.608], [7.235, 2.443, 6.026], [7.643, 9.903, 6.427], [7.726, 0.898, 5.735], [9.058, 3.659, 9.697], [5.037, 4.43, 17.195], [0.268, 4.088, 5.691], [0.856, 7.983, 5.792], [8.408, 4.863, 23.596], [6.122, 9.788, 18.102], [1.864, 3.11, 23.22], [0.867, 3.252, 10.986], [8.406, 1.364, 23.592], [0.393, 10.112, 21.835], [9.779, 8.361, 22.122], [8.868, 10.229, 18.432], [1.632, 4.892, 19.204], [0.391, 3.113, 21.833], [5.146, 8.227, 17.19], [9.864, 1.79, 13.334], [9.63, 4.756, 20.039], [3.116, 10.118, 21.637], [4.09, 4.367, 19.639], [1.865, 10.112, 23.222], [1.865, 6.61, 23.216], [7.116, 6.611, 23.224], [6.802, 8.356, 20.278], [2.309, 3.006, 19.746], [4.531, 8.363, 22.119], [5.514, 3.089, 18.795], [3.159, 8.363, 23.588], [7.287, 10.174, 19.61], [9.242, 6.939, 16.512], [6.118, 6.799, 18.11], [7.112, 3.111, 23.221], [4.99, 6.91, 15.586], [8.512, 3.135, 19.442], [5.873, 5.166, 15.552], [0.716, 1.362, 23.649], [3.546, 9.59, 17.31], [3.159, 4.861, 23.587], [9.779, 1.362, 22.121], [3.361, 1.016, 17.673], [5.968, 8.365, 23.649], [5.641, 3.11, 21.831], [0.609, 6.874, 17.433], [9.754, 1.539, 20.043], [0.789, 9.823, 17.495], [8.655, 2.805, 15.577], [3.118, 6.613, 21.633], [5.817, 9.284, 15.503], [5.644, 6.613, 21.834], [4.526, 1.361, 22.121], [0.718, 4.864, 23.646], [10.468, 6.991, 14.677], [8.367, 10.112, 21.638], [7.114, 10.112, 23.221], [9.777, 4.862, 22.121], [8.409, 8.362, 23.594], [7.232, 6.514, 19.652], [0.718, 8.359, 23.647], [3.169, 5.2, 17.843], [0.178, 10.274, 19.342], [9.598, 4.23, 14.535], [3.385, 7.154, 17.911], [1.777, 1.082, 19.258], [6.928, 1.733, 19.604], [8.366, 6.612, 21.638], [0.393, 6.611, 21.827], [5.967, 4.861, 23.646], [4.142, 1.773, 19.66], [8.079, 3.229, 17.475], [4.53, 4.861, 22.117], [5.965, 1.361, 23.647], [3.112, 3.107, 21.634], [3.158, 1.363, 23.597], [8.649, 8.689, 16.032], [8.363, 3.115, 21.637], [0.166, 10.058, 14.535], [5.645, 10.113, 21.828], [9.037, 5.944, 13.557], [8.806, 6.711, 18.488], [9.639, 7.486, 12.074], [0.181, 6.421, 19.365], [2.605, 2.985, 17.723], [1.978, 8.304, 16.945], [7.753, 7.978, 11.63], [5.164, 1.734, 17.253], [4.366, 4.693, 14.215], [6.876, 4.449, 19.656], [1.448, 8.276, 12.642], [3.047, 9.374, 12.133], [1.546, 2.908, 15.936], [4.47, 8.343, 14.306], [9.714, 10.482, 16.264], [6.358, 0.404, 16.476], [2.094, 5.951, 13.496], [10.406, 8.39, 20.049], [2.449, 8.049, 15.023], [4.259, 5.653, 10.474], [7.847, 5.739, 15.711], [7.47, 9.046, 14.445], [7.98, 0.874, 15.552], [0.178, 3.5, 13.038], [10.336, 2.008, 16.297], [2.379, 1.926, 11.031], [2.877, 1.356, 15.573]]}, "structure_after_r2SCAN": {"cell_angstrom": [10.5, 10.5, 29.0], "elements": "O O O Si O O Si Si O O O O O O Si O O Si Si O O O Si O O Si Si Si Si O O O Si Si O O O O O O O O O Si O Si O O O O O O Si Si Si O Si O Si O Si O O Si O Si Si O O O O O O O Hf O O O Hf O O O Hf O O O O Hf Hf Hf O Hf Hf Hf O Hf Hf O Hf O Hf Hf O O O Hf Hf O O O O O Hf O O O Hf O O O Hf Hf O Hf O Hf Hf O O O O O O O O O Hf O O O O O O O Sc O O Sc O Sc Sc O O O O Mg Mg Mg Sc Mg O O O O O Mg O Mg O Sc O", "tags": "001010111011001110000110000011110101011110001100110011000111111100001100212122211211121222112121112111212212211112122212222121111112221122221212111111111111111111111111111", "positions_angstrom": [[1.993, 1.491, 8.946], [4.124, 2.274, 7.549], [4.021, 10.158, 13.59], [9.264, 4.665, 6.024], [8.909, 8.92, 10.128], [5.684, 2.677, 5.517], [4.585, 9.832, 9.604], [5.743, 4.999, 10.529], [8.138, 0.891, 10.34], [8.797, 4.752, 7.579], [0.081, 10.237, 11.75], [6.598, 1.686, 12.305], [2.145, 7.383, 8.009], [10.11, 0.345, 8.701], [1.547, 7.326, 13.846], [7.481, 9.752, 12.463], [3.55, 3.112, 9.939], [0.971, 0.713, 7.938], [4.201, 2.12, 5.943], [4.209, 0.537, 5.581], [8.827, 8.846, 6.034], [7.471, 7.17, 13.351], [8.717, 10.283, 9.299], [0.707, 1.694, 6.655], [6.186, 9.282, 6.013], [2.077, 8.446, 6.776], [9.853, 7.606, 6.344], [4.667, 9.713, 6.401], [5.81, 2.939, 12.988], [4.414, 8.204, 9.686], [9.732, 4.895, 11.861], [6.544, 4.506, 9.22], [0.854, 7.152, 8.973], [10.318, 4.409, 10.437], [7.365, 2.613, 7.648], [4.336, 7.834, 12.241], [4.688, 10.034, 7.99], [3.395, 10.518, 10.491], [6.748, 3.408, 14.261], [0.975, 8.29, 10.097], [4.309, 2.215, 13.132], [10.065, 7.369, 7.97], [2.804, 2.816, 5.37], [7.881, 3.848, 8.566], [1.992, 0.963, 12.902], [7.031, 0.434, 11.442], [1.689, 9.894, 7.381], [1.978, 3.761, 7.647], [2.624, 4.964, 15.799], [2.063, 3.461, 13.847], [3.549, 8.567, 6.1], [7.71, 10.076, 8.037], [3.388, 1.082, 13.913], [2.942, 4.78, 14.194], [2.926, 2.761, 8.516], [8.186, 3.61, 5.351], [1.425, 3.113, 6.261], [6.308, 6.594, 10.812], [0.146, 8.623, 11.459], [0.568, 5.662, 9.636], [4.685, 7.144, 10.858], [5.921, 4.041, 11.774], [5.928, 10.191, 10.452], [0.328, 0.518, 13.187], [9.304, 6.249, 5.608], [7.235, 2.443, 6.026], [7.643, 9.903, 6.427], [7.726, 0.898, 5.735], [9.044, 3.657, 9.7], [5.329, 4.436, 16.942], [0.268, 4.088, 5.691], [0.856, 7.983, 5.792], [8.794, 4.86, 23.336], [6.404, 9.801, 17.894], [2.25, 3.107, 22.96], [0.892, 3.251, 10.93], [8.792, 1.361, 23.332], [0.778, 10.108, 21.575], [10.165, 8.357, 21.861], [9.171, 10.217, 18.264], [1.995, 4.956, 19.013], [0.776, 3.109, 21.573], [5.387, 8.234, 17.02], [9.968, 1.842, 13.34], [10.013, 4.697, 19.78], [3.501, 10.115, 21.377], [4.439, 4.368, 19.388], [2.25, 10.108, 22.962], [2.251, 6.607, 22.956], [7.501, 6.608, 22.964], [7.062, 8.359, 20.074], [2.617, 3.054, 19.537], [4.916, 8.36, 21.858], [5.858, 3.084, 18.524], [3.545, 8.36, 23.328], [7.557, 10.18, 19.398], [9.47, 6.916, 16.374], [6.376, 6.788, 17.914], [7.497, 3.107, 22.961], [5.093, 6.903, 15.442], [8.826, 3.133, 19.206], [6.084, 5.226, 15.301], [1.102, 1.359, 23.388], [3.815, 9.615, 17.078], [3.545, 4.857, 23.326], [10.164, 1.358, 21.861], [3.605, 1.031, 17.506], [6.353, 8.362, 23.388], [6.026, 3.107, 21.57], [0.862, 6.906, 17.222], [10.098, 1.566, 19.792], [1.092, 9.894, 17.292], [8.85, 2.754, 15.387], [3.503, 6.61, 21.372], [6.021, 9.25, 15.318], [6.029, 6.61, 21.574], [4.912, 1.357, 21.861], [1.104, 4.861, 23.386], [10.609, 6.966, 14.526], [8.752, 10.108, 21.377], [7.5, 10.108, 22.96], [10.162, 4.858, 21.861], [8.795, 8.358, 23.334], [7.484, 6.504, 19.458], [1.104, 8.355, 23.387], [3.512, 5.23, 17.625], [0.502, 10.291, 19.135], [9.787, 4.266, 14.477], [3.626, 7.196, 17.767], [2.103, 1.098, 19.102], [7.24, 1.724, 19.408], [8.751, 6.608, 21.378], [0.779, 6.608, 21.566], [6.352, 4.858, 23.385], [4.472, 1.79, 19.413], [8.189, 3.201, 17.278], [4.916, 4.858, 21.856], [6.35, 1.358, 23.387], [3.498, 3.104, 21.373], [3.543, 1.36, 23.336], [8.852, 8.655, 15.93], [8.748, 3.112, 21.376], [0.268, 10.033, 14.422], [6.031, 10.109, 21.568], [9.096, 5.951, 13.48], [9.087, 6.684, 18.344], [9.623, 7.54, 12.051], [0.508, 6.416, 19.144], [2.859, 3.02, 17.525], [2.233, 8.331, 16.765], [7.727, 7.964, 11.551], [5.392, 1.74, 17.003], [4.543, 4.692, 13.971], [7.202, 4.448, 19.47], [1.458, 8.3, 12.519], [3.068, 9.391, 12.078], [1.718, 2.95, 15.81], [4.622, 8.363, 14.165], [9.89, 10.468, 16.175], [6.533, 0.4, 16.241], [2.239, 5.96, 13.31], [10.778, 8.39, 19.804], [2.593, 8.055, 14.829], [4.224, 5.633, 10.422], [8.035, 5.796, 15.525], [7.686, 9.011, 14.342], [8.185, 0.822, 15.378], [0.301, 3.55, 12.959], [10.507, 2.024, 16.209], [2.439, 1.956, 11.034], [2.992, 1.367, 15.446]]}, "run_times": ["melt and quench of 2 cells with the learned potential PET-MAD, 64 runs (171 atoms): 2,186 to 6,576 s each on 4 vCPUs (AMD EPYC, Intel Xeon).", "r²SCAN relaxation, 127 runs (171 atoms): 106 to 808 s each on 16 vCPUs (AMD EPYC, Intel Xeon).", "HSE06 single point, 4 runs (171 atoms): 643 to 748 s each on 16 vCPUs (AMD EPYC)."]}